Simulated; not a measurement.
{"formula": "Na3Sr(CO3)(PO4)", "space_group": "P2_1", "property": "spin–orbit splittings at the band edges", "method": {"name": "r²SCAN with spin–orbit coupling", "program": "dft", "known_error": "In our tests on 11 semiconductors with no atom heavier than tellurium, r²SCAN's split-off energies were typically 5% under the measured ones (in Carrier and Wei, arXiv:cond-mat/0403409), while its gaps are usually too narrow, and its spin splittings have had only one test against measurement (Sakano et al., arXiv:1205.3005)."}, "notes": ["The bands, and so the gap, were made self-consistent with spin–orbit coupling, with no atom moved.", "The remaining notes are on the crystal's structure and ground state.", "The gap in r²SCAN is typically 20 to 30% too narrow, by our tests."], "caution": "The crystal's structure or ground state is in some doubt; see the notes after the results.", "structure": {"cell": {"a": 5.28, "b": 6.864, "c": 9.096, "beta": 91.31}, "sites": [["Na", "2a", 0.0142, 0, 0.337], ["Na", "2a", 0.0223, 0.3264, 0.0261], ["Na", "2a", 0.4892, 0.2724, 0.4688], ["Sr", "2a", 0.4704, 0.5969, 0.1803], ["C", "2a", 0.0227, 0.071, 0.6527], ["P", "2a", 0.4909, 0.5555, 0.8256], ["O", "2a", 0.0259, 0.1135, 0.7923], ["O", "2a", 0.187, 0.5735, 0.421], ["O", "2a", 0.2313, 0.0297, 0.5892], ["O", "2a", 0.357, 0.9438, 0.0544], ["O", "2a", 0.2223, 0.5892, 0.8832], ["O", "2a", 0.4734, 0.4264, 0.6871], ["O", "2a", 0.3677, 0.2452, 0.2134]], "relaxed_in": "r²SCAN", "starting_structure": "a calculated one from the Materials Project"}, "values": {"r²SCAN_gap_without_the_coupling_eV": 5.13, "r²SCAN_gap_with_the_coupling_eV": 5.13, "valence_top_at": "Γ", "conduction_bottom_at": "Γ", "valence_spin_splitting_meV": 0, "valence_spin_splitting_coefficient_α_eV_Å": "under 0.05", "conduction_spin_splitting_meV": 0, "conduction_spin_splitting_coefficient_α_eV_Å": "under 0.05"}, "ground_state": {"method": "r²SCAN", "program": "dft", "energy_above_hull_meV_per_atom": 10, "magnetic_order": "none"}, "notes_on_the_results": {"notes": ["Without the coupling, neither edge is a threefold level that lies clear of the other bands, so no split-off energy is given.", "Spins at the valence edge: the band's two branches lie within 1 meV of each other. Near Γ they have no splitting that is linear in k, or one with a coefficient under 0.05 eV Å. The fit gives about 0.012, which is too small to be resolved here.", "Spins at the conduction edge: the band's two branches lie within 1 meV of each other. Near Γ they have no splitting that is linear in k, or one with a coefficient under 0.05 eV Å.", "The remaining notes are on the crystal's structure and ground state.", "The crystal's relaxation moved far from the starting structure.", "Learned potentials relaxed some other structures of this formula and put them higher, and DFT didn't calculate them, so one may still be lower."]}, "run_times": {"this_property": ["r²SCAN+SOC single point with band energies (26 atoms, 36 k-points, with a search for the band edges over many further k-points): 1.8 min on 16 vCPUs (AMD EPYC)."]}}